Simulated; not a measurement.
{"formula": "ScCuAuZn", "space_group": "F-43m", "property": "Mössbauer parameters", "of": {"nucleus": "197Au"}, "method": {"name": "r²SCAN", "program": "dft", "known_error": "In our tests on ten salts, and no alloy, its splittings missed the measured ones by 0.4 mm/s on average, and by as much where they were small."}, "notes": ["The parameters are for atoms at rest. They are calculated with harder PAW data than usual. Velocities are for the γ ray of 77.3 keV.", "The line was fitted to shifts from −1.47 to +2.45 mm/s, so one outside that range may be further off.", "The values leave out spin–orbit coupling."], "values": {"sites": {"Au": {"isomer_shift_mm_per_s": null, "quadrupole_splitting_mm_per_s": 0}}}, "structure": {"cell": {"a": 6.347}, "sites": [["Sc", "4a", 0, 0, 0], ["Cu", "4c", 0.25, 0.25, 0.25], ["Au", "4d", 0.75, 0.75, 0.75], ["Zn", "4b", 0.5, 0.5, 0.5]], "relaxed_in": "r²SCAN", "starting_structure": "a calculated one from the Open Quantum Materials Database"}, "ground_state": {"method": "r²SCAN", "program": "dft", "energy_above_hull_meV_per_atom": 72, "magnetic_order": "none"}, "notes_on_the_results": {"notes": ["At Au the isomer shift comes out as +5.28 mm/s.", "By Löwdin's projections, Au's d orbitals hold 9.62 electrons. These counts move charge from anions to cations, so they compare only between sites with like neighbours, and to about 0.03 electron.", "The isomer shift is against a source in Pt, from the density at the nucleus by a straight line that is fitted to the measured shifts of 12 sites. It misses those by nearly a fifth of their range, so the shift isn't given as a value."]}, "run_times": {"this_property": ["r²SCAN single point with electric field gradients, 2 runs (4 atoms, 800 eV cutoff): 37 s (18×18×18 k-mesh) and 81 s (25×25×25 k-mesh) on 4 vCPUs (AMD EPYC).", "r²SCAN single point (4 atoms, 15×15×15 k-mesh): 13 s on 4 vCPUs (AMD EPYC).", "Together these used 8.7 vCPU-minutes."]}}